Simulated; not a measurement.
{"formula": "LaPdGa4", "space_group": "Cmcm", "property": "optical response and colour of a metal", "method": {"name": "r²SCAN", "program": "dft", "known_error": "In our tests on 21 metals, its reflectance near 633 nm missed the measured one by 4 percentage points in the median, but by 19 to 28 in copper, TiN and AuAl₂, and in an earlier test by 38 in VN."}, "notes": ["The spectrum is that of independent particles, without local fields or spin–orbit coupling. The free electrons' damping isn't calculated, but taken as 0.1 eV. The transitions between bands are smeared by 0.1 eV, and their lifetimes, which would smooth peaks and dips, are left out.", "A reflectance is a flat surface's at normal incidence, and the colour is that of its mirror reflection in daylight. They and ε are means over polarisations. The film is free-standing and has that mean ε, and the sunlight is AM1.5G. The sphere is far smaller than the wavelength, and a value for a range is a mean over photon energy.", "r²SCAN misplaces the f levels of La, so the transitions from or to them are unreliable.", "The lowest plasmon is taken as the first energy at which ε₁ rises through zero with an ε₂ under 2, or under 5 if that zero is sharp. The strongest peak of energy loss can lie far higher. Over 8 eV ε₁ often grazes zero, so the plasmon can be many eV wide, and another zero could have counted. Its energy hasn't been tested against measurement."], "structure": {"cell": {"a": 4.36, "b": 15.918, "c": 6.679}, "sites": [["La", "4c", 0, 0.3829, 0.25], ["Pd", "4c", 0, 0.7221, 0.25], ["Ga", "4a", 0, 0, 0], ["Ga", "4c", 0, 0.5687, 0.25], ["Ga", "8f", 0, 0.1808, 0.0544]], "relaxed_in": "r²SCAN", "starting_structure": "a calculated one from the Alexandria database"}, "values": {"unscreened_plasma_energy_of_free_electrons_eV": 4.52, "least_unscreened_plasma_energy_over_polarisations_eV": 3.72, "polarisation_of_plasmon_and_onset": "along a", "lowest_plasmon_eV": 13.7, "interband_onset_eV": null, "reflectance_percent": {"450 nm": 62, "550 nm": 65, "633 nm": 67, "650 nm": 68}, "permittivity_at_633_nm": {"ε1": -12, "ε2": 26}, "interband_ε2": {"0.5 eV": 89, "0.75 eV": 64, "1 eV": 46, "1.25 eV": 42, "1.5 eV": 36, "2 eV": 25, "3 eV": 12, "5 eV": 7.1}, "plasmonic_quality_−ε1/ε2_at_633_nm": 0.46, "colour_CIELAB": {"L*": 85, "a*": 0, "b*": 3, "C*": 3}, "sunlight_absorbed_by_an_opaque_piece_percent": 33, "daylight_through_a_10_nm_film_percent": 19, "width_of_hyperbolic_range_eV": 0.0, "absorption_of_a_small_sphere_in_water_um2_per_um3": {"400 to 700 nm": 15, "700 to 1350 nm": 3.6}, "mean_interband_ε2_from_800_to_2500_nm": 53}, "ground_state": {"method": "r²SCAN", "program": "dft", "energy_above_hull_meV_per_atom": 64, "magnetic_order": "none"}, "notes_on_the_results": {"notes": ["The free electrons' plasma energy is 4.52 eV (5.1 along a, 3.7 along b and 4.7 along c). The plasmon is given for light polarised along a, where the crystal conducts best. With the transitions between bands, the lowest plasmon lies at 13.70 eV, where that polarisation's ε₁ rises through zero and ε₂, with the free electrons' part, is 0.43.", "For light polarised along a, the ε₂ of the transitions between bands is already over 1 at 0.3 eV, the lowest energy that is looked at, so no onset is given. A clear window, in which it stays under 1 just above the plasmon, is looked for only where the plasmon lies under 5 eV.", "At 633 nm, depending on the polarisation, it reflects 63% along a, 69% along b and 69% along c, a contrast of 6 points.", "The absorption of a small sphere of it in water has no strong, clear peak between 0.5 and 5 eV, but rises to 76 μm² per μm³ by 5 eV. The sphere's plasmon needs ε₁ near −3.5 and a small ε₂.", "From 0.69 eV to 1.25 eV, ε₁ is negative for one polarisation and positive for another. But to count as hyperbolic it has to be larger in size than ε₂ in both, and no such range is 0.05 eV wide. Within that stretch it comes nearest at 0.88 eV, where ε is −40 + 54i along a, 6.9 + 59i along b and −21 + 52i along c."]}, "run_times": {"this_property": ["r²SCAN single point with independent-particle optics (12 atoms, 320 k-points, 80-point k-mesh for the optics, 184 bands, k·p interpolation between the k-points): 3.1 min on 4 vCPUs (AMD EPYC)."]}}